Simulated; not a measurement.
{"formula": "BaDy2CuO5", "space_group": "Pnma", "property": "a calculation that gave no result", "of": "the electronic and static permittivities, Born charges and optical vibrations at Γ", "method": {"name": "the dielectric response, starting from the crystal as relaxed in r²SCANh", "program": "Our DFT code and perhaps 0.2.0", "in_general": "Perturbation theory gives the electronic permittivity and, except in most magnets, the Born charges. Where it can't take the ground state's functional, another stands in. Harmonic vibrations give the ions' part. Against measurements, r²SCAN's electronic permittivity was typically 5% off (HSE06's 2%), at worst 31% high or 66% low, and the top frequency 3%. Across 120 crystals, r²SCAN's static permittivity was typically 4% off below 20, and 21% above. Our DFT code gives the electrons' response and force constants. A repeat uses VASP. Our own scripts take slopes where runs give only forces or Berry phases, impose symmetry and sum rules, find the modes, and apply Gonze and Lee's formulas.", "caveats": ["Our PAW files hold the 4f electrons of Dy in the core, as those of a trivalent ion, so its 4f moments and levels are left out unless a method treats that shell by name."]}, "notes": ["Its times may leave out other runs that it had begun."], "structure": {"cell": {"a": 12.121, "b": 5.645, "c": 7.127}, "sites": [["Ba", "4c", 0.0951, 0.25, 0.0689], ["Dy", "4c", 0.212, 0.25, 0.6152], ["Dy", "4c", 0.4259, 0.25, 0.8967], ["Cu", "4c", 0.3394, 0.25, 0.2843], ["O", "4c", 0.3998, 0.25, 0.5811], ["O", "8d", 0.0677, 0.5074, 0.6647], ["O", "8d", 0.2278, 0.0049, 0.3552]], "relaxed_in": "r²SCANh", "starting_structure": "a measured one from the Crystallography Open Database"}, "notes_on_the_results": {"notes": ["It was stopped before it finished."]}, "run_times": {"this_calculation": ["Our DFT code, r²SCAN single point, 2 runs (72 atoms, spin-polarised): 18 s (12 k-points) and 53 s (48 k-points) on 16 vCPUs (AMD EPYC).", "Our DFT code, r²SCAN relaxation (72 atoms, 12 k-points, spin-polarised, 5 steps): 28 s on 16 vCPUs (AMD EPYC).", "Our DFT code, r²SCAN single point with band energies, 3 runs (72 atoms, 48 k-points, spin-polarised): from 86 s (bands at 21 k-points) to 2.9 min (bands at 24 k-points) on 16 vCPUs (AMD EPYC), summing to 6.6 min.", "Our DFT code, r²SCAN finite-difference Γ-point phonons with their ground state, unfinished (72 atoms, 16 k-points, spin-polarised): 5.5 h on 16 vCPUs (Intel Xeon).", "Together these used 91 vCPU-hours."]}}